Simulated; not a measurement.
{"formula": "GdMoO4F", "space_group": "P2_1/c", "property": "infrared spectrum", "method": {"name": "r²SCAN, from the harmonic vibrations at Γ and the Born charges, with those charges from Berry phases, and with the electronic permittivity in HSE06", "program": "dft", "known_error": "In our tests of r²SCAN on 200 measured infrared and Raman lines of 41 crystals, half of the frequencies were within 1.6% and nine in ten within 7%, soft ones worst, but no intensity was compared with a measurement; none of those tests was on a magnet."}, "notes": ["In our tests HSE06's electronic permittivity was 5% below the measured one in MnO, and 7 to 25% below PBEsol+U's in four oxides.", "By symmetry, the optical modes are 21Ag + 21Bg, seen in Raman spectra alone; and 20Au + 19Bu, seen in infrared spectra alone.", "Only a few kinds of bond are examined in naming a mode's motion, so it may also stretch others.", "The lines are at their harmonic, transverse frequencies. Stability away from Γ wasn't calculated. Intensities are areas, averaged over directions and for a mole of the formula as it's written. A relative one has the largest as 100, and is null where symmetry forbids the line. Brackets give the direction of the field that is absorbed. Only the main shares of the kinetic energy are given.", "The remaining notes are on the crystal's structure and ground state.", "In a wide-gap oxide of Ti, V, Nb, Ta, Mo or W, the gap in r²SCAN is typically 0 to 15% below the measured edge of absorption, by our tests.", "r²SCAN can choose the wrong magnetic order, or give one to a crystal that really has none."], "caution": "The crystal's structure or ground state is in some doubt; see the notes after the results.", "values": {"infrared_active_lines": 39, "strongest_line_cm-1": 730, "its_intensity_km_per_mol": 1284, "total_intensity_km_per_mol": 5247, "highest_polar_longitudinal_frequency_cm-1": 993, "lines": [{"frequency_cm-1": 45, "symmetry": "Au (∥ b)", "relative_intensity": 0, "raman_active": false, "kinetic_energy": "Gd 52%, Mo 27%"}, {"frequency_cm-1": 53, "symmetry": "Au (∥ b)", "relative_intensity": 0, "raman_active": false, "kinetic_energy": "Gd 56%, Mo 22%, O 16%"}, {"frequency_cm-1": 80, "symmetry": "Bg", "relative_intensity": null, "raman_active": true, "kinetic_energy": "O 58%, Mo 38%"}, {"frequency_cm-1": 88, "symmetry": "Ag", "relative_intensity": null, "raman_active": true, "kinetic_energy": "Mo 57%, O 25%, Gd 17%", "motion": "shifts MoO₄ groups"}, {"frequency_cm-1": 94, "symmetry": "Ag", "relative_intensity": null, "raman_active": true, "kinetic_energy": "O 43%, Mo 35%, Gd 21%", "motion": "shifts MoO₄ groups"}, {"frequency_cm-1": 98, "symmetry": "Ag", "relative_intensity": null, "raman_active": true, "kinetic_energy": "Gd 66%, Mo 19%"}, {"frequency_cm-1": 102, "symmetry": "Bu (⊥ b)", "relative_intensity": 0, "raman_active": false, "kinetic_energy": "Gd 34%, Mo 31%, O 26%"}, {"frequency_cm-1": 102, "symmetry": "Au (∥ b)", "relative_intensity": 0, "raman_active": false, "kinetic_energy": "F 43%, O 36%, Mo 17%"}, {"frequency_cm-1": 104, "symmetry": "Bg", "relative_intensity": null, "raman_active": true, "kinetic_energy": "Mo 38%, Gd 32%, O 28%", "motion": "shifts MoO₄ groups"}, {"frequency_cm-1": 109, "symmetry": "Bu (⊥ b)", "relative_intensity": 4, "raman_active": false, "kinetic_energy": "F 52%, Gd 32%"}, {"frequency_cm-1": 117, "symmetry": "Bg", "relative_intensity": null, "raman_active": true, "kinetic_energy": "Gd 78%"}, {"frequency_cm-1": 120, "symmetry": "Ag", "relative_intensity": null, "raman_active": true, "kinetic_energy": "Gd 72%"}, {"frequency_cm-1": 124, "symmetry": "Bg", "relative_intensity": null, "raman_active": true, "kinetic_energy": "Gd 74%"}, {"frequency_cm-1": 130, "symmetry": "Au (∥ b)", "relative_intensity": 0, "raman_active": false, "kinetic_energy": "Mo 35%, O 28%, Gd 28%"}, {"frequency_cm-1": 135, "symmetry": "Bg", "relative_intensity": null, "raman_active": true, "kinetic_energy": "F 54%, O 26%"}, {"frequency_cm-1": 137, "symmetry": "Bu (⊥ b)", "relative_intensity": 8, "raman_active": false, "kinetic_energy": "O 38%, Gd 37%, Mo 23%"}, {"frequency_cm-1": 138, "symmetry": "Ag", "relative_intensity": null, "raman_active": true, "kinetic_energy": "F 59%, Gd 22%, O 16%"}, {"frequency_cm-1": 146, "symmetry": "Au (∥ b)", "relative_intensity": 0, "raman_active": false, "kinetic_energy": "Gd 36%, O 34%, Mo 26%"}, {"frequency_cm-1": 153, "symmetry": "Bg", "relative_intensity": null, "raman_active": true, "kinetic_energy": "O 59%, Mo 37%", "motion": "shifts MoO₄ groups"}, {"frequency_cm-1": 153, "symmetry": "Bu (⊥ b)", "relative_intensity": 16, "raman_active": false, "kinetic_energy": "Gd 44%, Mo 27%, O 25%"}, {"frequency_cm-1": 155, "symmetry": "Au (∥ b)", "relative_intensity": 5, "raman_active": false, "kinetic_energy": "O 61%, Gd 21%"}, {"frequency_cm-1": 156, "symmetry": "Ag", "relative_intensity": null, "raman_active": true, "kinetic_energy": "O 86%", "motion": "turns MoO₄ groups"}, {"frequency_cm-1": 161, "symmetry": "Bu (⊥ b)", "relative_intensity": 2, "raman_active": false, "kinetic_energy": "Mo 37%, O 27%, Gd 20%"}, {"frequency_cm-1": 161, "symmetry": "Bg", "relative_intensity": null, "raman_active": true, "kinetic_energy": "Gd 62%, O 16%"}, {"frequency_cm-1": 170, "symmetry": "Ag", "relative_intensity": null, "raman_active": true, "kinetic_energy": "Gd 51%, O 27%, Mo 18%"}, {"frequency_cm-1": 188, "symmetry": "Ag", "relative_intensity": null, "raman_active": true, "kinetic_energy": "Mo 33%, O 30%, Gd 26%"}, {"frequency_cm-1": 189, "symmetry": "Au (∥ b)", "relative_intensity": 6, "raman_active": false, "kinetic_energy": "O 54%, Mo 22%, Gd 18%"}, {"frequency_cm-1": 198, "symmetry": "Au (∥ b)", "relative_intensity": 3, "raman_active": false, "kinetic_energy": "O 63%, Gd 15%", "motion": "turns MoO₄ groups"}, {"frequency_cm-1": 199, "symmetry": "Bg", "relative_intensity": null, "raman_active": true, "kinetic_energy": "O 59%, Mo 24%"}, {"frequency_cm-1": 200, "symmetry": "Bu (⊥ b)", "relative_intensity": 0, "raman_active": false, "kinetic_energy": "O 92%", "motion": "turns MoO₄ groups"}, {"frequency_cm-1": 214, "symmetry": "Bg", "relative_intensity": null, "raman_active": true, "kinetic_energy": "O 47%, Gd 26%, Mo 23%"}, {"frequency_cm-1": 224, "symmetry": "Ag", "relative_intensity": null, "raman_active": true, "kinetic_energy": "O 72%"}, {"frequency_cm-1": 225, "symmetry": "Bu (⊥ b)", "relative_intensity": 7, "raman_active": false, "kinetic_energy": "O 60%"}, {"frequency_cm-1": 230, "symmetry": "Bu (⊥ b)", "relative_intensity": 2, "raman_active": false, "kinetic_energy": "O 81%", "motion": "turns MoO₄ groups"}, {"frequency_cm-1": 231, "symmetry": "Bg", "relative_intensity": null, "raman_active": true, "kinetic_energy": "O 81%", "motion": "turns MoO₄ groups"}, {"frequency_cm-1": 231, "symmetry": "Ag", "relative_intensity": null, "raman_active": true, "kinetic_energy": "O 83%", "motion": "turns MoO₄ groups"}, {"frequency_cm-1": 236, "symmetry": "Au (∥ b)", "relative_intensity": 1, "raman_active": false, "kinetic_energy": "O 60%, F 24%"}, {"frequency_cm-1": 277, "symmetry": "Bu (⊥ b)", "relative_intensity": 2, "raman_active": false, "kinetic_energy": "O 60%, F 36%"}, {"frequency_cm-1": 278, "symmetry": "Au (∥ b)", "relative_intensity": 5, "raman_active": false, "kinetic_energy": "F 71%, O 21%", "motion": "stretches Gd–F"}, {"frequency_cm-1": 283, "symmetry": "Bu (⊥ b)", "relative_intensity": 0, "raman_active": false, "kinetic_energy": "O 69%, F 18%", "motion": "bends MoO₄ groups"}, {"frequency_cm-1": 285, "symmetry": "Bg", "relative_intensity": null, "raman_active": true, "kinetic_energy": "F 58%, O 39%", "motion": "stretches Gd–F"}, {"frequency_cm-1": 288, "symmetry": "Ag", "relative_intensity": null, "raman_active": true, "kinetic_energy": "O 60%, F 35%", "motion": "bends MoO₄ groups"}, {"frequency_cm-1": 306, "symmetry": "Au (∥ b)", "relative_intensity": 3, "raman_active": false, "kinetic_energy": "O 86%", "motion": "bends MoO₄ groups"}, {"frequency_cm-1": 308, "symmetry": "Ag", "relative_intensity": null, "raman_active": true, "kinetic_energy": "O 50%, F 36%"}, {"frequency_cm-1": 311, "symmetry": "Bg", "relative_intensity": null, "raman_active": true, "kinetic_energy": "O 74%, F 23%", "motion": "bends MoO₄ groups"}, {"frequency_cm-1": 313, "symmetry": "Bu (⊥ b)", "relative_intensity": 10, "raman_active": false, "kinetic_energy": "O 49%, F 40%", "motion": "stretches Gd–F"}, {"frequency_cm-1": 322, "symmetry": "Ag", "relative_intensity": null, "raman_active": true, "kinetic_energy": "O 76%", "motion": "bends MoO₄ groups"}, {"frequency_cm-1": 335, "symmetry": "Au (∥ b)", "relative_intensity": 0, "raman_active": false, "kinetic_energy": "O 81%", "motion": "bends MoO₄ groups"}, {"frequency_cm-1": 340, "symmetry": "Au (∥ b)", "relative_intensity": 4, "raman_active": false, "kinetic_energy": "F 47%, O 44%", "motion": "stretches Gd–F"}, {"frequency_cm-1": 342, "symmetry": "Bg", "relative_intensity": null, "raman_active": true, "kinetic_energy": "O 74%, Mo 19%", "motion": "bends MoO₄ groups"}, {"frequency_cm-1": 352, "symmetry": "Ag", "relative_intensity": null, "raman_active": true, "kinetic_energy": "O 53%, F 40%"}, {"frequency_cm-1": 357, "symmetry": "Bu (⊥ b)", "relative_intensity": 4, "raman_active": false, "kinetic_energy": "O 51%, F 35%"}, {"frequency_cm-1": 364, "symmetry": "Bg", "relative_intensity": null, "raman_active": true, "kinetic_energy": "O 49%, F 47%"}, {"frequency_cm-1": 368, "symmetry": "Au (∥ b)", "relative_intensity": 0, "raman_active": false, "kinetic_energy": "O 86%", "motion": "bends MoO₄ groups"}, {"frequency_cm-1": 374, "symmetry": "Bu (⊥ b)", "relative_intensity": 1, "raman_active": false, "kinetic_energy": "O 81%", "motion": "bends MoO₄ groups"}, {"frequency_cm-1": 378, "symmetry": "Ag", "relative_intensity": null, "raman_active": true, "kinetic_energy": "O 78%, F 16%", "motion": "bends MoO₄ groups"}, {"frequency_cm-1": 385, "symmetry": "Bg", "relative_intensity": null, "raman_active": true, "kinetic_energy": "O 77%, F 16%", "motion": "bends MoO₄ groups"}, {"frequency_cm-1": 406, "symmetry": "Ag", "relative_intensity": null, "raman_active": true, "kinetic_energy": "O 55%, F 44%", "motion": "stretches Gd–O and Gd–F"}, {"frequency_cm-1": 406, "symmetry": "Bg", "relative_intensity": null, "raman_active": true, "kinetic_energy": "O 64%, F 35%", "motion": "stretches Gd–O"}, {"frequency_cm-1": 409, "symmetry": "Bu (⊥ b)", "relative_intensity": 9, "raman_active": false, "kinetic_energy": "O 87%", "motion": "bends MoO₄ groups"}, {"frequency_cm-1": 411, "symmetry": "Au (∥ b)", "relative_intensity": 0, "raman_active": false, "kinetic_energy": "O 87%", "motion": "bends MoO₄ groups"}, {"frequency_cm-1": 417, "symmetry": "Ag", "relative_intensity": null, "raman_active": true, "kinetic_energy": "O 90%", "motion": "bends MoO₄ groups"}, {"frequency_cm-1": 422, "symmetry": "Bg", "relative_intensity": null, "raman_active": true, "kinetic_energy": "O 89%", "motion": "bends MoO₄ groups"}, {"frequency_cm-1": 455, "symmetry": "Bu (⊥ b)", "relative_intensity": 3, "raman_active": false, "kinetic_energy": "O 73%, F 26%", "motion": "stretches Gd–O"}, {"frequency_cm-1": 459, "symmetry": "Au (∥ b)", "relative_intensity": 5, "raman_active": false, "kinetic_energy": "O 72%, F 26%", "motion": "stretches Gd–O"}, {"frequency_cm-1": 730, "symmetry": "Bu (⊥ b)", "relative_intensity": 100, "raman_active": false, "kinetic_energy": "O 77%, Mo 23%", "motion": "stretches Mo–O antisymmetrically"}, {"frequency_cm-1": 731, "symmetry": "Au (∥ b)", "relative_intensity": 0, "raman_active": false, "kinetic_energy": "O 77%, Mo 23%", "motion": "stretches Mo–O antisymmetrically"}, {"frequency_cm-1": 762, "symmetry": "Bg", "relative_intensity": null, "raman_active": true, "kinetic_energy": "O 81%, Mo 19%", "motion": "stretches Mo–O antisymmetrically"}, {"frequency_cm-1": 762, "symmetry": "Ag", "relative_intensity": null, "raman_active": true, "kinetic_energy": "O 81%, Mo 19%", "motion": "stretches Mo–O antisymmetrically"}, {"frequency_cm-1": 765, "symmetry": "Au (∥ b)", "relative_intensity": 72, "raman_active": false, "kinetic_energy": "O 82%, Mo 18%", "motion": "stretches Mo–O antisymmetrically"}, {"frequency_cm-1": 805, "symmetry": "Ag", "relative_intensity": null, "raman_active": true, "kinetic_energy": "O 82%, Mo 18%", "motion": "stretches Mo–O antisymmetrically"}, {"frequency_cm-1": 815, "symmetry": "Bu (⊥ b)", "relative_intensity": 12, "raman_active": false, "kinetic_energy": "O 82%, Mo 17%", "motion": "stretches Mo–O antisymmetrically"}, {"frequency_cm-1": 815, "symmetry": "Bg", "relative_intensity": null, "raman_active": true, "kinetic_energy": "O 85%, Mo 15%", "motion": "stretches Mo–O antisymmetrically"}, {"frequency_cm-1": 858, "symmetry": "Bu (⊥ b)", "relative_intensity": 63, "raman_active": false, "kinetic_energy": "O 80%, Mo 20%", "motion": "stretches Mo–O antisymmetrically"}, {"frequency_cm-1": 861, "symmetry": "Ag", "relative_intensity": null, "raman_active": true, "kinetic_energy": "O 80%, Mo 20%", "motion": "stretches Mo–O antisymmetrically"}, {"frequency_cm-1": 909, "symmetry": "Au (∥ b)", "relative_intensity": 40, "raman_active": false, "kinetic_energy": "O 82%, Mo 17%", "motion": "stretches Mo–O antisymmetrically"}, {"frequency_cm-1": 938, "symmetry": "Bg", "relative_intensity": null, "raman_active": true, "kinetic_energy": "O 91%", "motion": "stretches Mo–O"}, {"frequency_cm-1": 946, "symmetry": "Au (∥ b)", "relative_intensity": 7, "raman_active": false, "kinetic_energy": "O 95%", "motion": "stretches Mo–O"}, {"frequency_cm-1": 951, "symmetry": "Ag", "relative_intensity": null, "raman_active": true, "kinetic_energy": "O 97%", "motion": "stretches Mo–O"}, {"frequency_cm-1": 953, "symmetry": "Bu (⊥ b)", "relative_intensity": 10, "raman_active": false, "kinetic_energy": "O 95%", "motion": "stretches Mo–O"}, {"frequency_cm-1": 987, "symmetry": "Bg", "relative_intensity": null, "raman_active": true, "kinetic_energy": "O 86%", "motion": "stretches Mo–O antisymmetrically"}]}, "structure": {"cell": {"a": 5.257, "b": 12.41, "c": 6.74, "beta": 112.95}, "sites": [["Gd", "4e", 0.1385, 0.0527, 0.2993], ["Mo", "4e", 0.4223, 0.1428, 0.8701], ["O", "4e", 0.1953, 0.0661, 0.9606], ["O", "4e", 0.2665, 0.6535, 0.4106], ["O", "4e", 0.308, 0.2257, 0.2927], ["O", "4e", 0.4939, 0.0695, 0.6658], ["F", "4e", 0.0459, 0.5991, 0.9616]], "relaxed_in": "r²SCAN", "starting_structure": "a calculated one from the Materials Project"}, "ground_state": {"method": "r²SCAN", "program": "dft", "energy_above_hull_meV_per_atom": 0, "magnetic_order": "antiferromagnetic", "kind_of_order_is_decided_in_this_method": false}, "notes_on_the_results": {"notes": ["The Born charges, as means over directions and each element's atoms, are 4.53 for Gd, 4.39 for Mo, −1.89 for O and −1.36 for F. A line's dipole needn't follow from the mean Born charges, since their principal values run from −4.19 to −0.59 for O and from −1.84 to −0.95 for F.", "The remaining notes are on the crystal's structure and ground state.", "The magnetic order is undecided, since the lowest states are too close to rank with confidence."]}, "run_times": {"this_property": ["r²SCAN finite-difference Γ-point phonons with their ground state (28 atoms, 24 k-points, spin-polarised): 31 min on 16 vCPUs (Intel Xeon).", "r²SCAN single point with Berry-phase polarisation, 43 runs (28 atoms, 40 k-points, spin-polarised): 21 to 60 s each on 16 vCPUs, summing to 28 min.", "HSE06 single point (28 atoms, 8 k-points, spin-polarised): 49 s on 16 vCPUs (Intel Xeon).", "HSE06 DFPT permittivity and Born charges with their ground state (28 atoms, 8 k-points, further k-points of its own for the field's response, spin-polarised): 6.5 min on 32 vCPUs (Intel Xeon).", "Together these used 20 vCPU-hours."]}}